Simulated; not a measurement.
{"formula": "YIr2", "space_group": "Fd-3m", "property": "surface energy and work function", "of": {"face": "(1 1 1)", "termination": "half a plane of Ir, with Y at 0.54 Å beneath it as cut"}, "method": {"name": "r²SCAN on a slab", "program": "dft", "known_error": "In our r²SCAN tests, work functions were 0.2 eV too low on average and up to 0.7 (37 faces of 16 crystals), and five elements' mean surface energies within 21% of measurement; compounds' are untested."}, "notes": ["The surface stress is rough: in our test on one face of a metal, it went from 0.8 to 1.9 N/m with the mesh and the thickness.", "The cut leaves half of one plane on each side, and a face that ends in a whole plane can have very different values.", "The cut breaks 36.6 Y–Ir (3.13 Å), 12.2 Ir–Ir (2.67 Å) and 12.2 Y–Y (3.26 Å) bonds per nm², for the two new faces together.", "The slab is bare and stoichiometric. A learned potential (PET-OMat) chose its cut and starting positions, from which r²SCAN relaxed it. A reconstruction may have been missed, and no other thickness was tried.", "The values leave out spin–orbit coupling."], "caution": "The crystal's structure or ground state is in some doubt; see the notes after the results.", "structure": {"origin_choice": 2, "cell": {"a": 7.539}, "sites": [["Y", "8a", 0.125, 0.125, 0.125], ["Ir", "16d", 0.5, 0.5, 0.5]], "relaxed_in": "r²SCAN", "starting_structure": "a measured one from the Crystallography Open Database", "slab": {"atoms": 48, "thickness_A": 17.4, "surface_cell": {"a": 5.33, "b": 9.23, "gamma": 90.0}}}, "values": {"surface_energy_J_per_m2": 2.16, "work_function_eV": 3.0, "tensile_surface_stress_averaged_over_directions_N_per_m": 3.3, "outer_atoms_move_out_from_slab_middle_A": {"Ir": -0.1}}, "ground_state": {"method": "r²SCAN", "program": "dft", "energy_above_hull_meV_per_atom": 0, "magnetic_order": "none"}, "notes_on_the_results": {"notes": ["Another cut of this face gives 2.19 J/m², as the mean of its two sides.", "The remaining notes are on the crystal's structure and ground state.", "Spin–orbit coupling takes the ground state's density of states at the Fermi level from 0.52 to 0.73 per eV per atom. So large a change may come from a sharp peak, and is then unreliable."]}, "run_times": {"this_property": ["The learned potential PET-OMat, first guess at the structure, which DFT may not use (6 atoms): 11 s on 4 vCPUs (Intel Xeon).", "The learned potential PET-OMat, screening and relaxations of candidate slabs, 4 runs (at most 112 atoms): from 33 s (1 face) to 2.3 min (7 faces) on 16 vCPUs, summing to 4.0 min.", "r²SCAN relaxation in a fixed cell, 4 runs (cell with vacuum): from 32 s (24 atoms, 49 k-points, 6 steps) to 92 s (48 atoms, 28 k-points, 5 steps) on 16 vCPUs, summing to 3.5 min.", "r²SCAN relaxation in a fixed cell, 2 runs (cell with vacuum, 6 steps): 2.4 min (30 atoms, 35 k-points) and 2.8 min (24 atoms, 49 k-points) on 4 vCPUs (Intel Xeon 6975P-C).", "r²SCAN relaxation in a fixed cell (48 atoms, 25 k-points, cell with vacuum, 6 steps): 5 s on one H100 GPU.", "r²SCAN single point, 3 runs (cell with vacuum): from 29 s (24 atoms, 121 k-points) to 2.1 min (48 atoms, 66 k-points) on 16 vCPUs (Intel Xeon), summing to 4.1 min.", "r²SCAN single point, 10 runs: from 39 s (6 atoms, 1,815 k-points) to 8.2 min (48 atoms, 66 k-points, cell with vacuum) on 4 vCPUs, summing to 34 min.", "Together these used 5.7 vCPU-hours and 5 s of an H100.", "These runs were for 7 cuts of its faces together."]}}